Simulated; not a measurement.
{"formula": "ZnMnF5", "space_group": "C2/c", "property": "effective masses", "method": {"name": "r²SCAN+U without spin–orbit coupling or phonons, as the bare bands' conductivity masses, averaged over each edge's carriers at 300 K", "program": "The DFT code and BoltzTraP2 26.3.1"}, "notes": ["A carrier's mass is the harmonic mean over directions.", "The distance to the next band is the least at one k-point, among the states within 0.1 eV of the edge.", "The moments are held in their order, which a real crystal may have lost at 300 K. Another order, even of nearly the same energy, can halve or double a heavy mass.", "Values are capped at 50 mₑ. A heavier mass is only rough, and the interpolation's noise can make it far too light.", "These masses can depend strongly on the U, and with the same U two codes differed by a quarter in one of our tests. Real carriers in such a crystal may hop as small polarons, which are left out.", "The remaining notes are on the crystal's structure and ground state.", "In our tests on five chlorides and bromides, the gap in r²SCAN with a U was up to 1.5 eV too narrow. We have tested no fluoride, whose gap may be several eV too narrow.", "r²SCAN+U can choose the wrong magnetic order, or give one to a crystal that really has none."], "caution": "Some of these results are doubtful; see the notes after them.", "structure": {"cell": {"a": 8.632, "b": 5.965, "c": 7.848, "beta": 118.87}, "sites": [["Zn", "4e", 0, 0.4747, 0.25], ["Mn", "4a", 0, 0, 0], ["F", "4e", 0, 0.1435, 0.25], ["F", "8f", 0.0309, 0.2984, 0.9492], ["F", "8f", 0.2409, 0.0387, 0.642]], "relaxed_in": "r²SCAN+U (U = 1.7 eV on Mn)", "starting_structure": "a calculated one from the Materials Project"}, "values": {"electron_mass_mₑ": 2.8, "electron_masses_by_direction_mₑ": {"along [101]": 1.9, "along b": 2.0, "at 7° from [10−1]": 25}, "electron_density_of_states_mass_mₑ": 3.3, "effective_density_of_conduction_states_at_300_K_per_cm3": 1.5e+20, "distance_to_the_next_conduction_band_of_its_spin_eV": 0.3, "hole_mass_mₑ": 13, "hole_masses_by_direction_mₑ": {"at 2° from c": 8.7, "along b": 9.5, "at 2° from the normal to the bc plane": "over 50"}, "hole_density_of_states_mass_mₑ": 17, "effective_density_of_valence_states_at_300_K_per_cm3": 1.8e+21, "distance_to_the_next_valence_band_of_its_spin_eV": 0.0}, "ground_state": {"method": "r²SCAN+U", "program": "dft", "energy_above_hull_meV_per_atom": 34, "magnetic_order": "antiferromagnetic"}, "notes_on_the_results": {"notes": ["Holes: 8.65 mₑ at 2° from c, 9.48 along b and 170 at 2° from the normal to the bc plane, with a harmonic mean of 13.2. Their density-of-states mass, with all bands and valleys, is 17.4 mₑ. Two bands of one spin meet at the edge, to within 5 meV.", "The gap of these bands, 2.05 eV, is well under HSE06's, 3.86, but HSE06 can overstate the gaps of such compounds, so either may be the nearer.", "The magnetic cell is twice as large as the crystal's primitive cell. That folds the bands, so the next band can be the same one, brought from another wavevector."], "on_the_method": {"known_error": "We have no test on magnets or on bands as narrow as its holes', whose masses depend strongly on the functional and the U, and whose real carriers often hop as small polarons."}}, "run_times": {"this_property": ["r²SCAN+U single point with band energies, 5 runs (28 atoms, 120 k-points, spin-polarised): from 26 s (bands at 48 k-points) to 83 s (bands at 320 k-points) on 16 vCPUs (AMD EPYC), summing to 4.9 min.", "BoltzTraP2, band interpolation and Boltzmann transport (28 atoms, 8 bands, 415 irreducible k-points): 7 s on 4 vCPUs (AMD EPYC).", "Together these used 79 vCPU-minutes."]}}